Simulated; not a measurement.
{"formula": "CsGdHgSe3", "space_group": "Cmcm", "property": "relaxed structure and ground state", "method": {"name": "PBE+D3", "program": "dft", "in_general": "The crystal is relaxed with density functional theory in a plane-wave PAW code, using PBE+D3, with spin. That is PBE, a GGA functional, with the D3(BJ) correction for dispersion forces. DFT starts from a learned potential's guess (PET-MAD or PET-OMat) where that lies near the starting structure, and from the starting structure too where the guess goes far. A few collinear magnetic orders are tried wherever a moment survives, and the relaxation keeps the starting symmetry unless such an order lowers it. All this is at 0 K, for perfectly ordered crystals, without zero-point energy, spin–orbit coupling or a Hubbard U."}, "structure": {"cell": {"a": 4.261, "b": 15.855, "c": 11.046}, "sites": [["Cs", "4c", 0, 0.2553, 0.25], ["Gd", "4a", 0, 0, 0], ["Hg", "4c", 0, 0.5457, 0.25], ["Se", "4c", 0, 0.9371, 0.25], ["Se", "8f", 0, 0.3768, 0.5413]], "relaxed_in": "PBE+D3", "starting_structure": "a measured one from the Crystallography Open Database", "before_relaxation": {"space_group": "Cmcm", "cell": {"a": 4.276, "b": 15.877, "c": 11.114}, "sites": [["Cs", "4c", 0, 0.2566, 0.25], ["Gd", "4a", 0, 0, 0], ["Hg", "4c", 0, 0.546, 0.25], ["Se", "4c", 0, 0.9392, 0.25], ["Se", "8f", 0, 0.3772, 0.544]]}}, "values": {"volume_Å3_per_atom": 31.1, "density_g_per_cm3": 6.48, "formation_energy_eV_per_atom": -1.26, "band_gap_eV": 1.37, "least_direct_gap_eV": 1.37, "magnetic_order": "antiferromagnetic", "net_spin_moment_μB_per_formula_unit": 0.0, "largest_atomic_spin_moment_μB": 6.89}, "measured": ["Measured at 153 K: a = 4.276 Å, b = 15.877 Å and c = 11.114 Å (Mitchell et al., Inorganic Chemistry, 2003; COD 4313801). The relaxed volume is 1.1% smaller. In the measured cell, the relaxed fractional coordinates put every atom within 0.04 Å of its measured place."], "notes_on_the_results": {"notes": ["Relaxed CsGdHgSe₃: space group Cmcm, 12 atoms in the primitive cell, 31.10 Å³ per atom, 6.48 g/cm³", "Neighbours: Cs has 8 Se (2 at 3.58, 2 at 3.75 and 4 at 3.77 Å). Gd has 6 Se (4 at 2.93 and 2 at 2.94 Å) [GdSe₆ octahedron, angles 85 to 95°]. Hg has 4 Se (2 at 2.61 and 2 at 2.74 Å) [HgSe₄ tetrahedron, angles 102 to 124°]. Se1 has 2 Hg at 2.74 Å, 2 Gd at 2.94 Å and 2 Cs at 3.58 Å. Se2 has 1 Hg at 2.61 Å, 2 Gd at 2.93 Å and 3 Cs (1 at 3.75 and 2 at 3.77 Å). The shortest Gd–Hg distance is 3.56 Å and Cs–Hg 3.95 Å.", "Formation energy: −1.260 eV per atom, from bcc Cs (space group Im-3m), hcp Gd (space group P6_3/mmc, antiferromagnetic in PBE+D3, unlike the real metal), bcc Hg (space group Im-3m; PBE+D3 puts this form 10 meV per atom lower than α-Hg) and trigonal Se (space group P3_121).", "Magnetism: antiferromagnetic, with no net moment. Spins are opposed in all of the Gd–Gd pairs at 4.26 Å and in all at 5.52 Å. The spins form alternating (112) layers, 3.3 Å apart. The pairs that Se bridges at over 140° are Gd–Se–Gd at 5.52 Å (140°), all opposed. The moments within atomic spheres, whose radii are about 0.4 of each atom's shortest bond and so grow with it, are Gd ±6.89 μB.", "This is the lowest state found from nine collinear starts. On the structure relaxed from parallel spins, rougher runs with fewer k-points give the states these energies in meV per Gd, by the share of Gd–Gd pairs that are opposed: this order (all at 4.26 Å, all at 5.52 Å and half at 8.21 Å), −4.9; all at 4.26 Å, half at 5.52 Å and half at 8.21 Å, −4.2; all at 4.26 Å, none at 5.52 Å and half at 8.21 Å, −3.4; none at 4.26 Å, all at 5.52 Å and none at 8.21 Å, −1.9; parallel, 0. With the full k-points, and relaxed only where that promised a gain, this state lies 4.2 meV per Gd below parallel spins. Relaxing this order promised next to no gain, so its structure is the one to which the parallel start relaxed. The list leaves out further states, from −1.9 up.", "Band gap (PBE+D3): 1.37 eV, direct. That is in the zone of the magnetic cell, which is twice as large as the crystal's primitive cell and folds its bands."]}, "run_times": {"this_calculation": ["PBE+D3 single point, 15 runs (spin-polarised): from 11 s (12 atoms, 20 k-points, light settings) to 34 s (12 atoms, 120 k-points) on 4 vCPUs (Intel Xeon), summing to 5.5 min.", "PBE+D3 single point (24 atoms, 72 k-points, spin-polarised): 33 s on 16 vCPUs (Intel Xeon).", "PBE+D3 relaxation (12 atoms, 24 k-points, spin-polarised, 6 steps): 29 s on 4 vCPUs (Intel Xeon).", "PBE+D3 single point with band energies, 2 runs (24 atoms, 72 k-points, spin-polarised): 47 s (bands at 30 k-points) and 51 s (bands at 50 k-points) on 16 vCPUs (AMD EPYC).", "s-dftd3, D3 dispersion energies at several volumes (12 atoms): 1 s on 4 vCPUs (AMD EPYC).", "Together these used 59 vCPU-minutes."]}}